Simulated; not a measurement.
{"formula": "ZrRhSb", "space_group": "F-43m", "property": "spin–orbit splittings at the band edges", "method": {"name": "r²SCAN with spin–orbit coupling", "program": "dft", "known_error": "In our tests on 11 semiconductors with no atom heavier than tellurium, r²SCAN's split-off energies were typically 5% under the measured ones (in Carrier and Wei, arXiv:cond-mat/0403409), while its gaps are usually too narrow, and its spin splittings have had only one test against measurement (Sakano et al., arXiv:1205.3005)."}, "notes": ["The bands, and so the gap, were made self-consistent with spin–orbit coupling, with no atom moved.", "Coordinates of k are in the reciprocal axes of the conventional cell.", "The remaining notes are on the crystal's structure and ground state.", "The gap in r²SCAN is typically 20 to 30% too narrow, by our tests."], "values": {"r²SCAN_gap_without_the_coupling_eV": 1.3, "r²SCAN_gap_with_the_coupling_eV": 1.25, "valence_top_at": "Γ", "conduction_bottom_at": "near k = (0.99, 0.01, 0.01)", "valence_split_off_energy_eV": 0.17, "valence_spin_splitting_meV": 0, "conduction_spin_splitting_meV": 6, "conduction_spin_splitting_coefficient_α_eV_Å": 0.14}, "structure": {"cell": {"a": 6.296}, "sites": [["Zr", "4a", 0, 0, 0], ["Rh", "4c", 0.25, 0.25, 0.25], ["Sb", "4b", 0.5, 0.5, 0.5]], "relaxed_in": "r²SCAN", "starting_structure": "a calculated one from the Materials Project"}, "ground_state": {"method": "r²SCAN", "program": "dft", "energy_above_hull_meV_per_atom": 0, "magnetic_order": "none"}, "notes_on_the_results": {"notes": ["Without the coupling, the valence edge at Γ is a threefold level. With it, the edge there is fourfold, counting spins, and a twofold level lies 168 meV lower, which is the split-off energy.", "Without the coupling, the conduction edge isn't a threefold level that lies clear of the other bands, so it gets no split-off energy.", "Spins at the valence edge: the band's two branches lie within 1 meV of each other. At Γ the level is fourfold, or nearly, so no one linear coefficient describes it.", "Spins at the conduction edge: the band's two branches lie 5.6 meV apart. The edge lies 0.024 Å⁻¹ from X, where time reversal makes them meet, and 1.4 meV lower than the band there. Near X they part by 2αk, with a linear coefficient α of 0.14 eV Å across [1 0 0] and next to nothing along it. The spins turn the opposite way to k as k goes round the point, in Dresselhaus's pattern. Their component along any one axis makes up at most 50% of their squared length, with each direction of k weighted by its splitting squared. The points that are equivalent to it, or nearly, have other axes, and over them all the share is 33%. Rashba's pattern makes up 0% of the spins' squared length, with the same weights."]}, "run_times": {"this_property": ["r²SCAN+SOC single point with band energies (3 atoms, 5×5×5 k-mesh, with a search for the band edges over many further k-points): 11 s on 4 vCPUs (AMD EPYC)."]}}